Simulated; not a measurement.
{"material": "monolayer ZrS₂ on TiTe₂", "family": "contacts to monolayer semiconductors", "design": {"channel": "ZrS2", "contact": "TiTe2", "face": null}, "system": "monolayer ZrS₂ on TiTe₂", "channel": "ZrS₂", "contact": "TiTe₂", "contact_structure": "1T", "contact_face": "(0001)", "method": "One unstrained sheet on a slab of the contact, relaxed in r²SCAN+rVV10 by our DFT code, with 0.1 eV of Gaussian smearing, from a structure that the learned potential PET-MAD had chosen and relaxed. The free sheet's HSE06 band edges, with spin–orbit shifts from r²SCAN in VASP, are placed by the electrostatic potential at the sheet's innermost atoms. The values are the cells' weighted mean.", "check_against_measurements": {"summary": "Against published spectra of 18 monolayers on clean conductors (such as those of Bruix et al.), hole barriers were 0.20 eV off (root mean square, and 0.64 at worst), and the change from one channel to another 0.13 eV off, while three monolayer transistors' electron barriers (Xing et al. and Liu et al.) were 0.16 to 0.63 eV under the calculated ones. The change from one contact to another is much less sure: in those spectra it was 0.23 eV off, no better than predicting no change (0.20), and in devices, mostly of thicker flakes that were calculated as one sheet, it was 0.34 eV off against 0.42, a gain that rests on one laboratory's series, with only 5 of 14 large calculated changes measured at half their size or more. One more measured contact gave no result, as its relaxation didn't settle. A later comparison, with one spectrum each of MoSSe, WSSe, PtTe₂, phosphorene, arsenene and PbI₂ (such as that of Sakano et al.), was worse: their hole barriers were 0.38 eV off (0.73 for phosphorene), and a change of channel 0.41 eV, against 0.73 for predicting none. Beyond those, only the dichalcogenides of Mo and W, PtSe₂, InSe and GaSe were compared. The other properties, the metallic compounds and most of the other contacts weren't.", "properties": {"electron barrier": {"bar": "missed, with an error of 0.23 eV in a change of contact in spectra, against 0.20 for predicting no change, though it met the bar in devices and, over all the spectra, for a change of channel", "least_change_taken_as_resolved": "0.45 eV"}, "hole barrier": {"bar": "missed, with an error of 0.23 eV in a change of contact in spectra, against 0.20 for predicting no change, though it met the bar in devices and, over all the spectra, for a change of channel", "least_change_taken_as_resolved": "0.45 eV"}}, "failed": {"a barrier's change between two contacts, against spectra": "an error in a change of 0.23 eV, against a bar of 0.40 and 0.20 for predicting no change, though it beat that against devices"}}, "limits": "This is an ideal, clean and static contact to an undoped sheet, unlike a metal that is evaporated straight onto one. The free sheet's edges are moved rigidly, which leaves out the contact's screening of the gap and the mixing of their states. Barriers read from transistors can be far lower. Only pure Fe, Co and Ni have spin, and no charge density wave is looked for, though a contact's free top layer can relax into one. The sheet can shift one thin slab's work function by up to about 0.3 eV.", "definitions": "The electron barrier is the sheet's conduction edge less the Fermi level, and the hole barrier the Fermi level less its valence edge. The spacing is between the two facing planes of atoms. The work of separation parts the two without letting either relax.", "free_sheet": {"structure": "1T", "lattice_A": [3.678, 3.678], "ionisation_energy_eV": 7.059, "electron_affinity_eV": 5.073}, "values": {"electron_barrier_eV": 0.284, "hole_barrier_eV": 1.702, "work_function_of_slab_underside_eV": 5.018, "vacuum_level_change_on_adding_sheet_eV": 0.325, "rigid_work_of_separation_J_per_m2": 0.267, "spacing_between_outer_planes_A": 3.374}, "cells": [{"contact_thickness": "2 layers", "contact_strains": [-0.028, -0.028], "area_A2": 11.72, "weight": 0.295, "values": {"electron_barrier_eV": 0.275, "hole_barrier_eV": 1.711, "work_function_of_slab_underside_eV": 4.905, "vacuum_level_change_on_adding_sheet_eV": 0.423, "rigid_work_of_separation_J_per_m2": 0.324, "spacing_between_outer_planes_A": 3.171}, "largest_force_eV_per_A": 0.012, "structure_from_learned_potential": {"cell_A": [[3.678, 0.0, 0.0], [-1.839, 3.185, 0.0], [0.0, 0.0, 30.513]], "symbols": ["Zr", "S", "S", "Te", "Ti", "Te", "Te", "Ti", "Te"], "positions_A": [[1.853, 1.024, 22.087], [1.854, 3.152, 23.513], [3.694, 2.088, 20.63], [0.009, -0.022, 17.472], [1.849, 1.03, 15.719], [0.01, 2.1, 13.951], [0.0, 0.0, 10.523], [1.839, 1.062, 8.764], [0.0, 2.124, 7.0]]}, "structure_after_dft": {"cell_A": [[3.678, 0.0, 0.0], [-1.839, 3.185, 0.0], [0.0, 0.0, 30.513]], "symbols": ["Zr", "S", "S", "Te", "Ti", "Te", "Te", "Ti", "Te"], "positions_A": [[1.853, 1.032, 22.043], [1.853, 3.156, 23.482], [3.692, 2.094, 20.593], [0.007, -0.017, 17.422], [1.846, 1.045, 15.671], [0.007, 2.107, 13.923], [0.0, 0.0, 10.588], [1.839, 1.062, 8.848], [0.0, 2.124, 7.086]]}}, {"contact_thickness": "2 layers", "contact_strains": [0.0117, 0.0117], "area_A2": 152.31, "weight": 0.705, "values": {"electron_barrier_eV": 0.287, "hole_barrier_eV": 1.699, "work_function_of_slab_underside_eV": 5.066, "vacuum_level_change_on_adding_sheet_eV": 0.284, "rigid_work_of_separation_J_per_m2": 0.243, "spacing_between_outer_planes_A": 3.459}, "largest_force_eV_per_A": 0.033, "structure_from_learned_potential": {"cell_A": [[-3.678, 12.741, 0.0], [-9.195, -9.556, 0.0], [0.0, 0.0, 30.34]], "symbols": ["Zr", "S", "S", "Zr", "S", "S", "Zr", "S", "S", "Zr", "S", "S", "Zr", "S", "S", "Zr", "S", "S", "Zr", "S", "S", "Zr", "S", "S", "Zr", "S", "S", "Zr", "S", "S", "Zr", "S", "S", "Zr", "S", "S", "Zr", "S", "S", "Te", "Te", "Te", "Te", "Te", "Te", "Te", "Te", "Te", "Te", "Te", "Te", "Ti", "Ti", "Ti", "Ti", "Ti", "Ti", "Ti", "Ti", "Ti", "Ti", "Ti", "Ti", "Te", "Te", "Te", "Te", "Te", "Te", "Te", "Te", "Te", "Te", "Te", "Te", "Te", "Te", "Te", "Te", "Te", "Te", "Te", "Te", "Te", "Te", "Te", "Te", "Ti", "Ti", "Ti", "Ti", "Ti", "Ti", "Ti", "Ti", "Ti", "Ti", "Ti", "Ti", "Te", "Te", "Te", "Te", "Te", "Te", "Te", "Te", "Te", "Te", "Te", "Te"], "positions_A": [[-15.535, -0.54, 21.861], [-15.535, 1.58, 23.302], [-13.675, 0.532, 20.444], [-17.371, 2.635, 21.868], [-17.361, 4.76, 23.302], [-15.524, 3.701, 20.415], [-19.203, 5.818, 21.88], [-19.211, 7.956, 23.298], [-17.374, 6.884, 20.414], [-13.691, 2.648, 21.885], [-13.691, 4.78, 23.302], [-11.831, 3.696, 20.441], [-15.532, 5.824, 21.864], [-15.546, 7.946, 23.304], [-13.696, 6.896, 20.416], [-17.376, 9.012, 21.866], [-17.396, 11.133, 23.313], [-15.536, 10.097, 20.448], [-11.851, 5.825, 21.864], [-11.85, 7.946, 23.302], [-10.012, 6.883, 20.401], [-13.703, 9.006, 21.888], [-13.698, 11.124, 23.34], [-11.874, 10.077, 20.444], [-15.538, 12.2, 21.926], [-15.538, 14.338, 23.338], [-13.693, 13.255, 20.485], [-8.171, 5.823, 21.857], [-8.175, 7.95, 23.289], [-6.332, 6.897, 20.401], [-10.02, 9.004, 21.865], [-9.999, 11.12, 23.313], [-8.184, 10.074, 20.405], [-11.856, 12.187, 21.92], [-11.837, 14.325, 23.334], [-10.029, 13.24, 20.443], [-13.684, 15.381, 21.916], [-13.684, 17.529, 23.307], [-11.846, 16.424, 20.435], [0.001, -0.011, 17.005], [-1.798, 6.365, 17.002], [-2.738, 2.657, 17.026], [-3.66, -1.054, 17.026], [-4.577, -4.774, 17.048], [-4.574, 9.006, 17.012], [-5.497, 5.308, 17.031], [-6.422, 1.618, 17.004], [-7.32, -2.104, 17.008], [-8.256, -5.837, 17.029], [-9.198, 4.256, 17.016], [-10.1, 0.534, 16.967], [-2.139, 0.521, 15.334], [-3.955, 6.871, 15.336], [-4.874, 3.187, 15.335], [-5.792, -0.521, 15.33], [-6.71, -4.258, 15.348], [-3.05, -3.204, 15.348], [-7.645, 5.834, 15.351], [-8.565, 2.135, 15.32], [-9.461, -1.61, 15.318], [-10.388, -5.334, 15.335], [-7.661, -7.975, 15.334], [-12.262, 1.039, 15.317], [-5.212, 11.147, 13.631], [-3.344, 4.777, 13.629], [-4.272, 1.076, 13.625], [-5.188, -2.652, 13.642], [-9.788, 6.376, 13.644], [-6.115, 7.432, 13.645], [-7.026, 3.738, 13.634], [-7.942, 0.012, 13.628], [-8.855, -3.726, 13.633], [-0.6, 2.122, 13.626], [-10.72, 2.664, 13.629], [-2.435, 8.484, 13.63], [0.0, 0.0, 10.388], [-1.839, 6.371, 10.388], [-2.759, 2.654, 10.388], [-3.678, -1.062, 10.388], [-4.598, -4.778, 10.388], [-4.598, 9.025, 10.388], [-5.517, 5.309, 10.388], [-6.437, 1.593, 10.388], [-7.356, -2.124, 10.388], [-8.276, -5.84, 10.388], [-9.195, 4.247, 10.388], [-10.115, 0.531, 10.388], [-2.146, 0.531, 8.696], [-3.985, 6.902, 8.696], [-4.904, 3.185, 8.696], [-5.824, -0.531, 8.696], [-6.743, -4.247, 8.696], [-3.065, -3.185, 8.696], [-7.663, 5.84, 8.696], [-8.582, 2.124, 8.696], [-9.502, -1.593, 8.696], [-10.421, -5.309, 8.696], [-7.663, -7.963, 8.696], [-12.26, 1.062, 8.696], [-5.211, 11.149, 7.0], [-3.372, 4.778, 7.0], [-4.291, 1.062, 7.0], [-5.211, -2.654, 7.0], [-9.808, 6.371, 7.0], [-6.13, 7.432, 7.0], [-7.05, 3.716, 7.0], [-7.969, 0.0, 7.0], [-8.889, -3.716, 7.0], [-0.613, 2.124, 7.0], [-10.728, 2.654, 7.0], [-2.452, 8.494, 7.0]]}, "structure_after_dft": {"cell_A": [[-3.678, 12.741, 0.0], [-9.195, -9.556, 0.0], [0.0, 0.0, 30.34]], "symbols": ["Zr", "S", "S", "Zr", "S", "S", "Zr", "S", "S", "Zr", "S", "S", "Zr", "S", "S", "Zr", "S", "S", "Zr", "S", "S", "Zr", "S", "S", "Zr", "S", "S", "Zr", "S", "S", "Zr", "S", "S", "Zr", "S", "S", "Zr", "S", "S", "Te", "Te", "Te", "Te", "Te", "Te", "Te", "Te", "Te", "Te", "Te", "Te", "Ti", "Ti", "Ti", "Ti", "Ti", "Ti", "Ti", "Ti", "Ti", "Ti", "Ti", "Ti", "Te", "Te", "Te", "Te", "Te", "Te", "Te", "Te", "Te", "Te", "Te", "Te", "Te", "Te", "Te", "Te", "Te", "Te", "Te", "Te", "Te", "Te", "Te", "Te", "Ti", "Ti", "Ti", "Ti", "Ti", "Ti", "Ti", "Ti", "Ti", "Ti", "Ti", "Ti", "Te", "Te", "Te", "Te", "Te", "Te", "Te", "Te", "Te", "Te", "Te", "Te"], "positions_A": [[-15.534, -0.541, 21.865], [-15.538, 1.576, 23.317], [-13.672, 0.526, 20.458], [-17.372, 2.639, 21.873], [-17.358, 4.76, 23.315], [-15.524, 3.696, 20.428], [-19.205, 5.826, 21.892], [-19.21, 7.958, 23.315], [-17.379, 6.887, 20.427], [-13.692, 2.644, 21.894], [-13.694, 4.777, 23.314], [-11.831, 3.693, 20.456], [-15.531, 5.826, 21.862], [-15.543, 7.94, 23.318], [-13.692, 6.9, 20.43], [-17.371, 9.015, 21.874], [-17.397, 11.13, 23.332], [-15.532, 10.098, 20.465], [-11.85, 5.825, 21.871], [-11.845, 7.942, 23.319], [-10.013, 6.885, 20.413], [-13.694, 9.009, 21.902], [-13.696, 11.12, 23.365], [-11.871, 10.083, 20.462], [-15.534, 12.2, 21.937], [-15.541, 14.336, 23.36], [-13.69, 13.256, 20.504], [-8.171, 5.827, 21.859], [-8.174, 7.947, 23.304], [-6.332, 6.894, 20.414], [-10.015, 9.008, 21.867], [-9.994, 11.115, 23.332], [-8.18, 10.072, 20.417], [-11.853, 12.193, 21.936], [-11.835, 14.327, 23.359], [-10.032, 13.243, 20.46], [-13.687, 15.384, 21.928], [-13.683, 17.53, 23.326], [-11.852, 16.424, 20.451], [-0.007, -0.01, 16.979], [-1.811, 6.361, 16.975], [-2.746, 2.654, 16.988], [-3.668, -1.057, 16.993], [-4.586, -4.777, 17.012], [-4.584, 9.006, 16.985], [-5.503, 5.304, 16.996], [-6.429, 1.612, 16.978], [-7.332, -2.108, 16.982], [-8.266, -5.84, 16.995], [-9.204, 4.253, 16.99], [-10.108, 0.531, 16.96], [-2.143, 0.524, 15.296], [-3.966, 6.884, 15.303], [-4.888, 3.187, 15.298], [-5.808, -0.523, 15.3], [-6.725, -4.252, 15.315], [-3.058, -3.196, 15.315], [-7.654, 5.837, 15.318], [-8.577, 2.131, 15.297], [-9.479, -1.599, 15.294], [-10.401, -5.322, 15.297], [-7.663, -7.972, 15.304], [-12.261, 1.046, 15.295], [-5.21, 11.142, 13.627], [-3.356, 4.776, 13.622], [-4.282, 1.067, 13.621], [-5.197, -2.655, 13.636], [-9.797, 6.373, 13.639], [-6.122, 7.429, 13.638], [-7.042, 3.728, 13.629], [-7.955, 0.007, 13.624], [-8.867, -3.721, 13.628], [-0.604, 2.12, 13.622], [-10.725, 2.657, 13.625], [-2.441, 8.486, 13.624], [0.0, 0.0, 10.378], [-1.839, 6.371, 10.378], [-2.759, 2.654, 10.378], [-3.678, -1.062, 10.378], [-4.598, -4.778, 10.378], [-4.598, 9.025, 10.378], [-5.517, 5.309, 10.378], [-6.437, 1.593, 10.378], [-7.356, -2.124, 10.378], [-8.276, -5.84, 10.378], [-9.195, 4.247, 10.378], [-10.115, 0.531, 10.378], [-2.146, 0.531, 8.708], [-3.985, 6.902, 8.708], [-4.904, 3.185, 8.708], [-5.824, -0.531, 8.708], [-6.743, -4.247, 8.708], [-3.065, -3.185, 8.708], [-7.663, 5.84, 8.708], [-8.582, 2.124, 8.708], [-9.502, -1.593, 8.708], [-10.421, -5.309, 8.708], [-7.663, -7.963, 8.708], [-12.26, 1.062, 8.708], [-5.211, 11.149, 7.018], [-3.372, 4.778, 7.018], [-4.291, 1.062, 7.018], [-5.211, -2.654, 7.018], [-9.808, 6.371, 7.018], [-6.13, 7.432, 7.018], [-7.05, 3.716, 7.018], [-7.969, 0.0, 7.018], [-8.889, -3.716, 7.018], [-0.613, 2.124, 7.018], [-10.728, 2.654, 7.018], [-2.452, 8.494, 7.018]]}}], "notes_on_the_results": {"notes": ["in the slab's own method the sheet's conduction edge lies at +0.09 eV from the Fermi level, so with 0.1 eV of smearing electrons enter that band and hold the Fermi level there; the electron barrier uses HSE06's edge with its spin–orbit shift, which lies at +0.19 eV from that one"]}, "run_times": ["starting structure from the learned potential PET-MAD, 2 runs (9 to 111 atoms): 17 to 23 s each on 16 vCPUs (AMD EPYC, Intel Xeon).", "r²SCAN+rVV10 relaxation in our DFT code (9 atoms): 22 s on 16 vCPUs (AMD EPYC).", "r²SCAN+rVV10 single point in our DFT code (9 atoms): 31 s on 16 vCPUs (Intel Xeon).", "r²SCAN+rVV10 single points on the whole and its two parts in our DFT code (9 atoms): 39 s on 16 vCPUs (Intel Xeon).", "r²SCAN+rVV10 relaxation in our DFT code (111 atoms): 457 s on 60 vCPUs (AMD EPYC).", "r²SCAN+rVV10 single point in our DFT code (111 atoms): 144 s on 60 vCPUs (AMD EPYC).", "r²SCAN+rVV10 single points on the whole and its two parts in our DFT code (111 atoms): 142 s on 60 vCPUs (AMD EPYC)."]}